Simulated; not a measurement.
{"formula": "ZrCu2Zn", "space_group": "Fm-3m", "property": "Bader charges", "method": {"name": "r²SCAN, with Bader's analysis of the density", "program": "our DFT code", "known_error": "In our tests on over 100 crystals, our DFT code's and VASP's mean charges of an element differed by 0.01 e in the median, and by about 0.3 e at most, in perchlorates, where our DFT code's match a calculation with all the electrons."}, "notes": ["A Bader charge is not an oxidation state: in a salt it's usually smaller, and in an alloy it also counts how the atoms share the space.", "Our own script averages the atoms' charges, and gives any maximum of the density on a bond between two like atoms of a non-metal or metalloid to those atoms.", "Electrons between the atoms, as in an electride, count as an atom's unless the density has a maximum there."], "structure": {"cell": {"a": 6.16}, "sites": [["Zr", "4a", 0, 0, 0], ["Cu", "8c", 0.25, 0.25, 0.25], ["Zn", "4b", 0.5, 0.5, 0.5]], "relaxed_in": "r²SCAN", "starting_structure": "a measured one from the Crystallography Open Database"}, "values": {"mean_charges_e": {"Zr": 1.51, "Cu": -0.69, "Zn": -0.13}, "mean_basin_volumes_Å3": {"Zr": 13.7, "Cu": 15.2, "Zn": 14.3}}, "ground_state": {"method": "r²SCAN", "program": "our DFT code", "energy_above_hull_meV_per_atom": 0, "magnetic_order": "none"}, "run_times": {"this_property": ["Our DFT code, r²SCAN single point with Bader charges (4 atoms, 15×15×15 k-mesh): 11 s on 4 vCPUs (AMD EPYC)."]}}